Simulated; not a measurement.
{"formula": "Zr3CoNiPdAl3", "space_group": "P-6", "property": "Bader charges", "method": {"name": "r²SCAN, with Bader's analysis of the density", "program": "our DFT code", "known_error": "In our tests on over 100 crystals, our DFT code's and VASP's mean charges of an element differed by 0.01 e in the median, and by about 0.3 e at most, in perchlorates, where our DFT code's match a calculation with all the electrons."}, "notes": ["A Bader charge is not an oxidation state: in a salt it's usually smaller, and in an alloy it also counts how the atoms share the space.", "Our own script averages the atoms' charges, and gives any maximum of the density on a bond between two like atoms of a non-metal or metalloid to those atoms.", "Electrons between the atoms, as in an electride, count as an atom's unless the density has a maximum there.", "The remaining notes are on the crystal's structure and ground state.", "r²SCAN can give a metal moments that are too large, or that the real one lacks, and can choose the wrong order."], "caution": "The crystal's structure or ground state is in some doubt; see the notes after the results.", "structure": {"cell": {"a": 7.071, "c": 3.405}, "sites": [["Zr", "3j", 0.3138, 0.0627, 0], ["Co", "1b", 0, 0, 0.5], ["Ni", "1c", "1/3", "2/3", 0], ["Pd", "1f", "2/3", "1/3", 0.5], ["Al", "3k", 0.0846, 0.6632, 0.5]], "relaxed_in": "r²SCAN", "starting_structure": "a calculated one from the Open Quantum Materials Database"}, "values": {"mean_charges_e": {"Zr": 1.5, "Co": -1.99, "Ni": -2.98, "Pd": -2.27, "Al": 0.92}, "mean_basin_volumes_Å3": {"Zr": 14.3, "Co": 20.2, "Ni": 24.4, "Pd": 25.6, "Al": 11.4}}, "ground_state": {"method": "r²SCAN", "program": "our DFT code", "energy_above_hull_meV_per_atom": 0, "magnetic_order": "antiferromagnetic"}, "notes_on_the_results": {"notes": ["The remaining notes are on the crystal's structure and ground state.", "In its magnetic order, a distortion shifts atoms by up to 0.02 Å, which is averaged out in the structure that is given."]}, "run_times": {"this_property": ["Our DFT code, r²SCAN single point with Bader charges (36 atoms, 192 k-points, spin-polarised): 52 min on 16 vCPUs (AMD EPYC)."]}}